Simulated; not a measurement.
{"formula": "Tm5Re2O12", "space_group": "C2/m", "property": "a calculation that gave no result", "of": {"calculation": "the electrons' response", "settings": {"functional": "hse06"}}, "method": {"name": "the electrons' response in HSE06, for the crystal as relaxed in r²SCAN", "program": "our DFT code"}, "notes": ["The remaining notes are on the crystal's structure and ground state.", "Tm is calculated as trivalent, with its 4f electrons held in the core, so their moment and levels are left out. Its PAW file is pslibrary's, regenerated with an added f projector that was set by agreement with VASP.", "Tm's empty 4f level may really lie below the conduction band, and narrow the gap.", "The ground state's band edges weren't searched for again with spin–orbit coupling, so its gap with that may be too wide. The ground state's two gaps alone don't show whether spin–orbit coupling has inverted the bands.", "The ground state's values with spin–orbit coupling are our DFT code's without it, plus the changes that VASP finds in r²SCAN, since our DFT code can't add it with our PAW files that hold 4f electrons in the core.", "r²SCAN can choose the wrong magnetic order, or give one to a crystal that really has none."], "caution": "The crystal's structure or ground state is in some doubt; see the notes after the results.", "structure": {"cell": {"a": 12.175, "b": 5.561, "c": 7.378, "beta": 107.92}, "sites": [["Tm", "2a", 0, 0, 0], ["Tm", "4i", 0.3026, 0, 0.1405], ["Tm", "4i", 0.3144, 0, 0.6769], ["Re", "4h", 0, 0.2137, 0.5], ["O", "4i", 0.0023, 0, 0.292], ["O", "4i", 0.4992, 0, 0.3196], ["O", "8j", 0.1536, 0.2522, 0.0726], ["O", "8j", 0.1667, 0.2544, 0.5864]], "relaxed_in": "r²SCAN", "starting_structure": "a measured one from the Crystallography Open Database"}, "ground_state": {"method": "r²SCAN", "program": "our DFT code", "energy_above_hull_meV_per_atom": 0, "magnetic_order_without_4f_moments": "ferromagnetic", "kind_of_order_is_decided_in_this_method": false}, "notes_on_the_results": {"notes": ["The electrons, or their response, did not reach self-consistency.", "The remaining notes are on the crystal's structure and ground state.", "The magnetic order is undecided, since the lowest states are too close to rank with confidence.", "In r²SCAN, a gap as narrow as this crystal's is often half the real one, or less."]}, "run_times": {"this_calculation": ["Our DFT code, HSE06 single point (19 atoms, 36 k-points, spin-polarised): 3.9 min on 16 vCPUs (AMD EPYC).", "Our DFT code, HSE06 DFPT permittivity and Born charges with their ground state, stopped by an error, 2 runs (19 atoms, 36 k-points, spin-polarised): 6.5 to 7.2 min each on 32 vCPUs (AMD EPYC).", "Together these used 8.3 vCPU-hours."]}}